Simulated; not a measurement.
{"formula": "Np(HF2)F4", "space_group": "C2/m", "property": "Bader charges", "method": {"name": "r²SCAN+rVV10, with Bader's analysis of the density", "program": "our DFT code", "known_error": "In our tests on over 100 crystals, our DFT code's and VASP's mean charges of an element differed by 0.01 e in the median, and by about 0.3 e at most, in perchlorates, where our DFT code's match a calculation with all the electrons."}, "notes": ["Sites are numbered by element in the order of the structure's list, and are given only where an element's atoms differ by 0.05 e or more.", "A Bader charge is not an oxidation state: in a salt it's usually smaller, and in an alloy it also counts how the atoms share the space.", "Our own script averages the atoms' charges, and gives any maximum of the density on a bond between two like atoms of a non-metal or metalloid to those atoms.", "The values leave out spin–orbit coupling.", "The remaining notes are on the crystal's structure and ground state.", "A partly filled 5f shell has several states in r²SCAN, and a calculation can end in one that is up to 0.1 eV per atom above the lowest, with another gap and another ranking of the magnetic orders.", "The ground state's moments on neptunium are the spins alone, without the orbital moments that spin–orbit coupling brings. The real moments on neptunium, and their order, may be quite different, or they may vanish.", "r²SCAN puts the filled 5f levels of neptunium too high and the empty ones too low, so the real gap may be much wider than r²SCAN's, as it was by 1.5 to 2 eV in our tests of three dioxides.", "r²SCAN+rVV10 can choose the wrong magnetic order, or give one to a crystal that really has none."], "caution": "The crystal's structure or ground state is in some doubt; see the notes after the results.", "values": {"mean_charges_e": {"Np": 3.04, "H": 0.76, "F": -0.63}, "charges_of_unlike_sites_e": {"F1": -0.73, "F2": -0.58}, "mean_basin_volumes_Å3": {"Np": 15.1, "H": 0.8, "F": 15.0}}, "structure": {"cell": {"a": 5.121, "b": 8.593, "c": 4.85, "beta": 97.55}, "sites": [["Np", "2a", 0, 0, 0], ["H", "2d", 0, 0.5, 0.5], ["F", "4i", 0.3818, 0, 0.2849], ["F", "8j", 0.1397, 0.1651, 0.7668]], "relaxed_in": "r²SCAN+rVV10", "starting_structure": "a calculated one from the Alexandria database"}, "ground_state": {"method": "r²SCAN+rVV10", "program": "our DFT code", "energy_above_hull_meV_per_atom": 44, "magnetic_order": "ferromagnetic", "kind_of_order_is_decided_in_this_method": false}, "notes_on_the_results": {"notes": ["The remaining notes are on the crystal's structure and ground state.", "The magnetic order is undecided, since the lowest states are too close to rank with confidence."]}, "run_times": {"this_property": ["Our DFT code, r²SCAN+rVV10 single point with Bader charges (8 atoms, 8×8×8 k-mesh, spin-polarised): 31 s on 16 vCPUs (Intel Xeon)."]}}